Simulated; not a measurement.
{"formula": "CrRhTaO6", "space_group": "P4_2nm", "property": "magnetic ground state among collinear orders", "method": {"name": "r²SCAN+U (U = 1 eV on Cr)", "program": "dft", "known_error": "On oxides and halides with a U in our tests, it told rightly whether a magnet has a net moment or is an antiferromagnet in 158 of 184, missed measured ordered moments by 0.3 μB on average, and gave an order to 10 of 11 that really have none. Its competing phases and elements may have used any of our builds. Put on one zero, their energies agreed within 0.13 meV per atom in nine of ten, but about one magnetic run in fifty ended in another state."}, "notes": ["The moments are spins alone, and a site's is that within a sphere whose radius is about 0.4 of its atom's shortest bond. That holds only a third to three quarters of a 4d or 5d ion's spin.", "A label such as O1 counts that element's sites, in the structure's order.", "The values with spin–orbit coupling rest on a further run, with no atom moved and the spins started along c. All the others leave it out.", "The polarisation is averaged over about 0.1 eV.", "The magnetic orders were compared without spin–orbit coupling, which is strong on Rh, and can change which is lowest."], "caution": "Some of these results are doubtful; see the notes after them.", "values": {"magnetic_order": "ferrimagnetic", "kind_of_order_is_decided_in_this_method": true, "net_moment_μB_per_formula_unit": 2.0, "magnetisation_T": 0.24, "site_moments_μB": {"Cr": 2.25, "Rh": -0.35, "O1": -0.06, "O2": -0.07, "O3": -0.05}, "spin_polarisation_at_fermi_level_percent": 100, "whole_band_gap_of_the_insulating_spin_eV": 1.61, "with_spin_orbit": {"sizes_of_spin_moments_μB": {"Cr": 2.25, "Rh": 0.34}, "net_spin_moment_μB_per_formula_unit": 2.0}, "without_it_on_the_same_k_points": {"sizes_of_spin_moments_μB": {"Cr": 2.25, "Rh": 0.35}, "net_spin_moment_μB_per_formula_unit": 2.0}, "list_of_orders": [{"order": "parallel spins on Cr with Rh opposed", "energy_meV_per_magnetic_atom": 0}, {"order": "spins opposed in all of the Cr–Cr pairs at 4.61 Å and half at 5.58 Å", "energy_meV_per_magnetic_atom": 72}, {"order": "spins opposed in none of the Cr–Cr pairs at 4.61 Å and half at 5.58 Å", "energy_meV_per_magnetic_atom": 81}, {"order": "spins opposed in half of the Cr–Cr pairs at 4.61 Å and half at 5.58 Å", "energy_meV_per_magnetic_atom": 81}]}, "structure": {"cell": {"a": 4.608, "c": 9.058}, "sites": [["Cr", "2a", 0, 0, 0], ["Rh", "2a", 0, 0, 0.3349], ["Ta", "2a", 0, 0, 0.6646], ["O", "4c", 0.194, 0.194, 0.1652], ["O", "4c", 0.1962, 0.1962, 0.8338], ["O", "4c", 0.2021, 0.2021, 0.5051]], "relaxed_in": "r²SCAN+U (U = 1 eV on Cr)", "starting_structure": "a calculated one from the Alexandria database"}, "ground_state": {"method": "r²SCAN+U", "program": "dft", "energy_above_hull_meV_per_atom": 38}, "notes_on_the_results": {"notes": ["By their coarse meshes of k-points, the list's energies can be several meV off.", "This is the lowest state found from 14 collinear starts. The list's distances and energies, per Cr, are from rougher runs with fewer k-points, on the structure relaxed from parallel spins. With the two compared states relaxed and with the full k-points, the best other state whose large spins aren't parallel (spins opposed in none of the pairs at 4.61 Å and half at 5.58 Å) lies 39 meV per Cr higher. The list leaves out further states, from +82 up.", "The electrons with a U may settle in several states, and this is the lowest that a search found in this cell.", "It is a half-metal, with its gap in the minority spin.", "The crystal comes out as a metal with its U, which suits insulators: a U favours moments, and an order of charges or orbitals that would open a gap can be missed."]}}